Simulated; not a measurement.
{"title": "A matched pair for the selective deposition of ZrO₂: ZrCp(NMe₂)₃, with BuSH as the inhibitor, on TiN(100) and on SiO₂", "precursor": "ZrCp(NMe₂)₃ [(cyclopentadienyl)tris(dimethylamido)zirconium]", "inhibitor": "BuSH [butanethiol]", "co-reactant": "H₂O [water]", "series": ["Selective deposition: each precursor, after BuSH [butanethiol], on two surfaces. The first is bare TiN(100), and the second is amorphous SiO₂ with 4.1 OH per nm²"], "method": "Plane-wave PAW DFT, on periodic slabs. Learned potentials quenched any glass and proposed the poses and paths, and r²SCAN+rVV10 refined the lowest, so it gives the structures, bond lengths and charges. The other functionals' energies are single points on those structures, with hybrids only where the slab has a gap. A lower pose or path may exist, and only a few sorts of first reaction were searched. On a layer those were up to three sorts at what is left of the surface, and one attack on the inhibitor.", "known_errors": "Such calculations failed our test of whether they predict a measured selectivity. A kinetic rule, which we fixed beforehand, turned their energies into a call of growth on one surface, on the other, or with no selectivity. It was right for 22 of 50 published cases (44%), where always saying “no selectivity” is right for 25. Of the 25 selective cases it got 6 and had 3 backwards, and it called 9 of the other 25 selective. Where all the functionals agreed it was right for 19 of 38. On 24 further cases it got 11, as does that same guess. This tests the slabs, the energies and that rule together, and says nothing of any one energy's accuracy. The simpler comparisons of rates that are given here weren't tested themselves, and neither they nor the methods' agreement should be read as a forecast of whether or where a film grows. Each surface is one small, ideal patch, which is taken to stay as it is. A rate is that of the most reactive site that was found, however scarce, so a face with few such sites can seem as reactive as one with many. Steps, grain boundaries, dirt, later reactions, the precursor's decomposition in the gas and the growth of nuclei are left out, so a ratio of first steps' rates isn't a film's selectivity. This method's transition states missed our check against measurements: r²SCAN+rVV10 put 18 of 19, mostly of small molecules on silicon and metals, lower against the gas than experiments do, and was off by 0.38 eV on average (76% of their mean size, or 3.7 decades in a rate at 250 °C), and rev-vdW-DF2 by 0.30 eV (59%). A second check judged r²SCAN+rVV10's mean errors by pass marks that we fixed beforehand. Its measurements are mostly of small molecules, and its desorptions mostly of weakly bound ones, near 200 K. The 55 free-energy barriers to desorption from metals were 22% off, mostly too high, which passes, but is no better than guessing one value for all (rev-vdW-DF2 was 30% off, mostly too low, and misses). Without Au and Ag r²SCAN+rVV10's error is 32%, which would miss. The 31 on bare oxides and graphite were 18% off, which passes (rev-vdW-DF2 was 29% off, and misses). The 20 prefactors of desorption were 1.5 decades off, mostly too high, which only just passes, but is no better than guessing one value for all. The 16 free-energy barriers to a first reaction on metals were 26% off, mostly too low, which misses (rev-vdW-DF2 was 26% off, mostly too low, and misses). The 14 free-energy barriers to a layer's decomposition on metals were 51% off, mostly too high, which misses, and is no better than guessing one value for all (rev-vdW-DF2 was 50% off, and misses). The worst was four times too high, in a perfect layer that left its fragments no free site, and 3 more layers gave no value. The 10 chances that a precursor reacts at a collision were 4.2 decades off, too high in 8, which misses, and is no better than guessing one value for all (rev-vdW-DF2 was 4.0 decades off, too high in 8, and misses). About half of those references are our estimates from the dose that saturates a face, whereas the calculation is for its best site. The 12 chances that H₂ or CH₄ reacts at a collision with a metal were 1.6 decades off, too high in 12, which passes (rev-vdW-DF2 was 1.0 decades off, too high in 10, and passes). The 43 full layers' densities were 27% off, which misses. On metals the outcome was right for 42 of 43 molecules that react on heating, and 18 of 27 that leave whole, which misses. Another 5 of its slowest cases hadn't ended. No rate was checked for a precursor of Mo, Ru or Hf, on a native oxide, or for any precursor on a layer. The SiO₂ slab isn't in its lowest form. The values here count from the slab as it was prepared, unless they say otherwise.", "definitions": "Energies are electronic ones, in eV, with no zero-point term. A binding energy, a top and a reaction energy count from the surface and the molecule apart, and are negative where they lie lower. A reaction's top is its highest saddle, or what stands in for one, and its products may lie higher still. Its barrier is that top above the whole molecule's bound state, as it's given. No barrier was searched between that state and the gas or a path's start, so the desorption barrier is taken as the binding's size. A reaction's values are those of the site where its path was followed, and its product may lie lower at another. A table of the fastest reaction's rates takes each method's own fastest at each temperature. But on a layer each reaction's way in from the gas was followed too, and gives the top where it's the harder step. A layer's loss counts from the intact layer, with any co-reactant apart. It's that of one of the better-held molecules, so a weaker one may go sooner, and the last ones later. A method that has no value for it is given r²SCAN+rVV10's in the fates. Those and the uptakes are a freshly dosed layer's, before any co-reactant. A star marks what is bound to the surface, and ·H a molecule or ligand that has taken up a hydrogen.", "rates": {"about": "Rates are by transition-state theory, from each named method's energies on r²SCAN+rVV10's structures, with a value for each temperature. The spread is the range of the methods' logarithms. rev-vdW-DF2 and optB88-vdW are close kin, so their agreement shows little. Gases are ideal, with their translation, rigid rotation, symmetry number and spin. Calculated vibrations are r²SCAN+rVV10's harmonic ones, of the whole molecule and of the surface's light atoms that it engages. A small imaginary one counts as real, and any under 50 cm⁻¹ is raised to that. Estimated vibrations come from a rule of ours, which turns a gas's rigid motions into soft vibrations and is fitted to calculated ones, so their prefactors are only typical ones. On 919 calculated states, most of them outside that fit, it misses the free energy's thermal part by 12% on average (about 13-fold in a rate at 280 °C), and by far more with bulky ligands, so it's shifted to match a like calculated state where there is one. For a bulky precursor that is bonded or reacting on an insulator's layer, that shift instead comes from fits of ours to how tightly its structure is held, made on about 4,000 calculated states. With each face left out in turn, they miss those states' thermal part by 5% on average (about threefold in a rate at 250 °C). They're less sure in the most crowded states, and at a top that is no saddle. On a conductor's layer the same fits are used, and are less sure, since they were made on insulators. They're corrected there by half of their mean miss on the clean face, for that precursor or else for others. Every site is taken to cover 0.2 nm², to match the calculated one, to ignore its neighbours and to trap each molecule that strikes it while it's empty. Desorption follows from that by detailed balance. “At once” marks a constant over kT/h, about 10¹³ s⁻¹, where this theory fails and no spread is given. A reaction's rate is how fast an unreacted site is converted for good, if that were its only reaction. A product can fall back until its by-product leaves, or until a further step uses it up, which is assumed to take a second. Only the time that a site spends unreacted is counted, so a rate can exceed that step's. A reaction with no barrier, whose product lies below the bound molecule, is taken straight from the gas, with no wait as that molecule, so its rate is an upper limit. A layer's group that leaves as a molecule counts as lost only once it's in the gas. An H atom that splits off an arriving molecule on a metal is assumed not to return. The rate includes the wait for a molecule, so it can't exceed the collisions, and methods that all reach that limit may still differ on the barrier. Tunnelling, other conformers and a weakly bound molecule's free gliding are left out, so the spread isn't the whole error. These are single steps on an ideal face, and not rates of growth.", "celsius": [150, 250, 350], "pressures_Pa": {"precursor": 10, "inhibitor": 100, "co-reactant": 100}}, "surfaces": {"TiN(100)": {"is": "bare TiN(100)", "work_function_eV": {"r²SCAN+rVV10": 2.79}}, "SiO₂": {"is": "amorphous SiO₂ with 4.1 OH per nm²", "note": "This is one patch of 1.5 nm² of one glass, whose sites differ from each other and from other patches'. It has strained small rings, and hollows about 5 Å deep.", "slab's_band_edges_from_the_vacuum_eV": {"r²SCAN+rVV10": {"highest_filled": -8.15, "lowest_empty": -1.93}, "HSE06-D3(BJ)": {"highest_filled": -9.09, "lowest_empty": -1.75}}}}, "precursor_on_the_clean_surfaces": {"TiN(100)": {"cell": "1.16 nm², 104 atoms before the gas, 3×3 k-points and 510 eV", "doubts": ["Some of these results are doubtful; see the notes after them."], "whole_molecule": {"held_by": "1 bond between its Zr and the face's N and 3 bonds between its N and the face's Ti", "shortest_distances_Å": {"its Zr to the face's N": 2.37, "its N to the face's Ti": 2.25}, "its_most_stretched_bond": "Zr–N, by 13%", "bader_charge_of_the_bound_molecule_e": -0.39, "binding_energy_eV": {"r²SCAN+rVV10": -2.45, "rev-vdW-DF2": -1.95, "optB88-vdW": -2.25, "spread": "0.50 eV (20%)"}, "vibrations": "calculated", "desorption": {"log10_prefactor_per_second_at_250_C": 23.4, "log10_rate_constant_per_second": {"r²SCAN+rVV10": [-4.3, 1.0, 4.6], "rev-vdW-DF2": [1.7, 5.8, 8.6], "optB88-vdW": [-2.0, 2.9, 6.2], "spread": [6.0, 4.8, 4.0]}}}, "fastest_reaction_by_r²SCAN+rVV10_at_250_C": {"equation": "ZrCp(NMe₂)₃ → Zr(C₅H₅)(NMe₂)₂* + NMe₂*", "doubts": ["Some of these results are doubtful; see the notes after them."], "sort": "scission of its Zr–NMe₂ bond", "lengths_at_its_top_Å": {"Zr–N, parting": 3.66}, "bader_charge_of_the_gas's_atoms_at_its_end_e": -0.5, "reaction_energy_eV": {"r²SCAN+rVV10": -2.86, "rev-vdW-DF2": -2.38, "optB88-vdW": -2.7, "spread": "0.48 eV (17%)"}, "vibrations": "calculated", "log10_prefactor_per_second_at_250_C": 12.4, "notes_on_the_results": {"doubts": ["One of its bonds parts where no saddle was located, so its saddle is that of another stage.", "On its path the molecule comes near its periodic image, so the values include that contact."]}}, "other_reactions": [{"equation": "ZrCp(NMe₂)₃ → Zr(NMe₂)₃* + C₅H₅*", "doubts": ["Some of these results are doubtful; see the notes after them."], "r²SCAN+rVV10": {"reaction_energy_eV": -2.18}, "notes_on_the_results": {"doubts": ["Its top is a constrained structure, and no saddle.", "At 250 °C its product mostly falls back.", "On its path the molecule comes near its periodic image, so the values include that contact."]}}, {"equation": "ZrCp(NMe₂)₃ → C₁₁H₂₂N₃Zr* + H*, by C–H scission, with the H going to the face's N", "doubts": ["Some of these results are doubtful; see the notes after them."], "r²SCAN+rVV10": {"reaction_energy_eV": -1.41}, "notes_on_the_results": {"doubts": ["At 250 °C its product mostly falls back.", "On its path the molecule comes near its periodic image, so the values include that contact.", "Its reaction energy is that of a lower form of the product, to which no way was calculated."]}}], "notes_on_the_results": {"doubts": ["The bound molecule comes within 2.9 Å of its periodic image, so its energy includes that contact."]}}, "SiO₂": {"cell": "1.45 nm², 101 atoms before the gas, 1×1 k-points and 540 eV", "whole_molecule": {"held_by": "2 hydrogen bonds between its N and the face's H", "shortest_distances_Å": {"its N to the face's H": 1.6}, "its_most_stretched_bond": "Zr–N, by 4%", "bader_charge_of_the_bound_molecule_e": 0.21, "binding_energy_eV": {"r²SCAN+rVV10": -1.37, "rev-vdW-DF2": -1.22, "optB88-vdW": -1.51, "HSE06-D3(BJ)": -1.38, "ωB97M-V": -1.31, "spread": "0.29 eV (21%)"}, "vibrations": "calculated", "desorption": {"log10_prefactor_per_second_at_250_C": 21.4, "log10_rate_constant_per_second": {"r²SCAN+rVV10": [5.9, 8.9, 10.9], "rev-vdW-DF2": [7.8, 10.4, 12.2], "optB88-vdW": [4.3, 7.6, 9.8], "HSE06-D3(BJ)": [5.8, 8.8, 10.8], "ωB97M-V": [6.8, 9.6, 11.5], "spread": [3.5, 2.8, 2.4]}}}, "fastest_reaction_by_r²SCAN+rVV10_at_250_C": {"equation": "O–H* + ZrCp(NMe₂)₃ → O–Zr(C₅H₅)(NMe₂)₂* + HNMe₂, with further changes of bonds", "doubts": ["Some of these results are doubtful; see the notes after them."], "sort": "exchange of its NMe₂ with the face's O–H", "reaction_energy_with_the_by_product_in_the_gas_eV": {"r²SCAN+rVV10": -2.15, "rev-vdW-DF2": -2.08, "optB88-vdW": -2.32, "HSE06-D3(BJ)": -2.28, "ωB97M-V": -2.2, "spread": "0.24 eV (11%)"}, "desorption_barrier_of_the_by_product_eV": "The products lie under 0.1 eV higher apart than where the path ended, which may be a strained state.", "vibrations": "calculated", "notes_on_the_results": {"doubts": ["No barrier was found on the path to its product, so its rate is an upper limit.", "Bonds other than its own changed too, and the energies include that."]}}, "other_reactions": [{"equation": "O–H* + ZrCp(NMe₂)₃ → O–Zr(NMe₂)₃* + CpH", "doubts": ["Some of these results are doubtful; see the notes after them."], "r²SCAN+rVV10": {"reaction_energy_with_the_by_product_in_the_gas_eV": -0.65}, "notes_on_the_results": {"doubts": ["Another proposed path, which might be lower, came to nothing in DFT.", "A neighbouring proton served, and at the path's end its group hasn't got the reacting group's own in return.", "Its saddle is very loose, or another motion's."]}}]}}, "inhibitor_on_the_clean_surfaces": {"TiN(100)": {"cell": "1.16 nm², 104 atoms before the gas, 3×3 k-points and 510 eV", "whole_molecule": {"held_by": "1 bond between its S and the face's Ti", "shortest_distances_Å": {"its S to the face's Ti": 2.68}, "bader_charge_of_the_bound_molecule_e": -0.04, "binding_energy_eV": {"r²SCAN+rVV10": -1.06, "rev-vdW-DF2": -0.93, "optB88-vdW": -1.07, "spread": "0.14 eV (13%)"}, "vibrations": "calculated", "desorption": {"log10_prefactor_per_second_at_250_C": 17.6, "log10_rate_constant_per_second": {"r²SCAN+rVV10": [6.0, 8.3, 9.8], "rev-vdW-DF2": [7.6, 9.6, 10.8], "optB88-vdW": [5.9, 8.2, 9.7], "spread": [1.7, 1.4, 1.1]}}}, "fastest_reaction_by_r²SCAN+rVV10_at_250_C": {"equation": "BuSH → SBu* + H*, by S–H scission, with the H going to the face's N", "doubts": ["Some of these results are doubtful; see the notes after them."], "sort": "scission of its S–H bond at the face's N", "lengths_at_its_top_Å": {"S–H, parting": 1.55, "H–N, forming": 1.45}, "bader_charge_of_the_gas's_atoms_at_its_end_e": -0.27, "vibrations": "calculated and estimated", "log10_prefactor_per_second_at_250_C": 13.4, "notes_on_the_results": {"doubts": ["By r²SCAN+rVV10 at 250 °C its H could return within a second, so its rate holds only if that H is carried off."]}}, "other_reactions": [{"equation": "BuSH → SBu* + H*, by S–H scission, on the face's metal atoms"}, {"equation": "BuSH → SH* + C₄H₉*"}]}, "SiO₂": {"cell": "1.45 nm², 101 atoms before the gas, 1×1 k-points and 540 eV", "whole_molecule": {"held_by": "2 hydrogen bonds between its S and the face's H", "shortest_distances_Å": {"its S to the face's H": 2.17}, "bader_charge_of_the_bound_molecule_e": 0.09, "binding_energy_eV": {"r²SCAN+rVV10": -0.94, "rev-vdW-DF2": -0.9, "optB88-vdW": -1.14, "HSE06-D3(BJ)": -1.03, "ωB97M-V": -0.94, "spread": "0.24 eV (26%)"}, "vibrations": "calculated", "desorption": {"log10_prefactor_per_second_at_250_C": 17.4, "log10_rate_constant_per_second": {"r²SCAN+rVV10": [7.6, 9.5, 10.8], "rev-vdW-DF2": [8.1, 9.9, 11.1], "optB88-vdW": [5.2, 7.5, 9.1], "HSE06-D3(BJ)": [6.5, 8.6, 10.0], "ωB97M-V": [7.6, 9.5, 10.8], "spread": [2.9, 2.4, 2.0]}}}, "fastest_reaction_by_r²SCAN+rVV10_at_250_C": {"equation": "OH* + BuSH → SBu* + H₂O", "sort": "condensation of its S–H with the face's O–H group", "lengths_at_its_top_Å": {"S–H, parting": 1.68, "Si–O, parting": 1.74, "H–O, forming": 1.16, "Si–S, forming": 2.47}, "desorption_barrier_of_the_by_product_eV": {"r²SCAN+rVV10": 0.2, "rev-vdW-DF2": 0.06, "optB88-vdW": 0.13, "HSE06-D3(BJ)": 0.06, "ωB97M-V": 0.17, "spread": "0.14 eV (70%)"}, "vibrations": "calculated", "log10_prefactor_per_second_at_250_C": 11.9}, "other_reactions": [{"equation": "BuSH → SBu* + H*, by S–H scission, opening one of the face's Si–O bonds", "notes_on_the_results": {"doubts": ["At 250 °C its product mostly falls back.", "A path with a saddle 0.12 eV lower was passed over, for its poorer product or its other stages."]}}]}}, "inhibitor_layers": {"TiN(100)": {"form": "a layer of C₄H₉S from BuSH, held by S–Ti bonds (BuSH → C₄H₉S* + ½ H₂)", "doubts": ["Some of these results are doubtful; see the notes after them."], "molecules_in_the_cell": 10, "molecules_per_nm2": 5.6, "height_Å": 7.6, "bonds_to_the_face": {"S–Ti": {"for_each_molecule": 1.8, "mean_Å": 2.59}}, "share_of_the_face_hidden_from_above": 1.0, "widest_opening_from_above_Å": 0.1, "widest_opening_with_one_missing_Å": 0.3, "energy_of_adding_the_first_eV": {"r²SCAN+rVV10": -1.57, "rev-vdW-DF2": -1.33, "optB88-vdW": -1.49, "spread": "0.24 eV (15%)"}, "loss_by_heat": {"equation": "C₄H₉S* → C₄H₉* + S*", "doubts": ["Like thiolates on this face pass their alkyl to a neighbour's S, over far lower tops. No such path was calculated here, so the layer may go sooner than this.", "Some of these results are doubtful; see the notes after them."], "reaction_energy_eV": {"r²SCAN+rVV10": 2.25, "rev-vdW-DF2": 2.47, "optB88-vdW": 2.38, "spread": "0.22 eV (10%)"}, "vibrations": "calculated and estimated", "notes_on_the_results": {"doubts": ["By r²SCAN+rVV10 at 250 °C its product mostly falls back, so its rate of crossing is an upper limit on its decomposing by this path.", "A stretch of its way has no located saddle, and a higher one may lie there.", "In C₄H₉S* → C₄H₉* + S* nothing was followed to the gas. Its products lie where the path ended, which may be far above their lowest places. So the molecule may decompose nearly as fast as it crosses that top.", "The layer is crowded, in that its weakest molecule gains up to 0.6 eV less than a lone one in r²SCAN+rVV10. Any one molecule's loss can relieve that, so a fast loss may only thin the layer."]}}, "loss_by_H₂O": {"equation": "C₄H₉S* + H₂O → BuSH + OH*", "doubts": ["Some of these results are doubtful; see the notes after them."], "reaction_energy_with_the_by_product_in_the_gas_eV": {"r²SCAN+rVV10": 0.36, "rev-vdW-DF2": 0.4, "optB88-vdW": 0.53, "spread": "0.17 eV (47%)"}, "vibrations": "calculated", "log10_rate_per_molecule_per_second": {"r²SCAN+rVV10": [4.9], "rev-vdW-DF2": [4.6, 4.9, 4.6], "optB88-vdW": [3.1, 4.0, 4.5]}, "notes_on_the_results": {"doubts": ["This is of H₂O's binding. The face has rearranged under the bound molecule, in that 1 of its Ti–S bonds parted. The binding includes that, and no barrier to it was searched for.", "The layer is crowded, in that its weakest molecule gains up to 0.6 eV less than a lone one in r²SCAN+rVV10. Any one molecule's loss can relieve that, so a fast loss may only thin the layer."]}}, "notes_on_the_results": {"doubts": ["The program warned of the cell with 8 molecules (density in vacuum).", "The program warned of the cell with 10 molecules (density in vacuum).", "The program warned of the cell with 11 molecules (density in vacuum)."]}}, "SiO₂": {"form": "a layer of C₄H₉S from BuSH, held by S–Si bonds, in place of some of the face's OH (BuSH + OH* → C₄H₉S* + H₂O)", "molecules_in_the_cell": 5, "molecules_per_nm2": 3.4, "height_Å": 3.5, "bonds_to_the_face": {"S–Si": {"for_each_molecule": 1.0, "mean_Å": 2.11}}, "share_of_the_face_hidden_from_above": 0.94, "widest_opening_from_above_Å": 1.6, "widest_opening_with_one_missing_Å": 2.4, "face's_protons_left_in_the_cell": {"O–H": 1}, "energy_of_adding_the_first_eV": {"r²SCAN+rVV10": 0.24, "rev-vdW-DF2": 0.19, "optB88-vdW": 0.06, "HSE06-D3(BJ)": 0.06, "ωB97M-V": 0.2, "spread": "0.18 eV (75%)"}, "notes_on_the_results": {"doubts": ["By r²SCAN+rVV10 this form wouldn't be taken up in 100 s at 100 Pa and then stay for a second, between 100 and 300 °C, so the layer may not form.", "At 200 °C, with the inhibitor at 100 Pa and what it gives off at 0.1 Pa, this layer's free energy is about 1.7 eV a cell above that of the clean face, by r²SCAN+rVV10 and a lone molecule's thermal terms. So it would fill only with more of the inhibitor, or less of that gas."]}}}, "precursor_on_a_full_layer": {"TiN(100)": {"cell": "1.78 nm², with 300 atoms in the slab and its layer, 2×2 k-points and a cutoff of 510 eV", "not_searched": ["The clean face's reaction ZrCp(NMe₂)₃ → C₁₁H₂₂N₃Zr* + H*, by C–H scission, with the H going to the face's N wasn't searched here.", "The clean face's reaction ZrCp(NMe₂)₃ → Zr(NMe₂)₃* + C₅H₅* wasn't searched here."], "whole_molecule": {"held_by": "no bond or hydrogen bond, going by distances", "shortest_distances_Å": {"its H to an inhibitor's H": 2.16}, "height_of_its_Zr_above_the_undisturbed_layer's_highest_heavy_atom_Å": 4.1, "bader_charge_of_the_bound_molecule_e": 0.01, "binding_energy_eV": {"r²SCAN+rVV10": -0.55, "rev-vdW-DF2": -0.48, "optB88-vdW": -0.76, "spread": "0.28 eV (51%)"}, "vibrations": "estimated", "desorption": {"log10_rate_constant_per_second": {"r²SCAN+rVV10": ["at once", "at once", "at once"], "rev-vdW-DF2": ["at once", "at once", "at once"], "optB88-vdW": [11.3, 12.8, "at once"]}}}, "notes_on_the_results": {"doubts": ["The search met a form of the layer that lies 0.61 eV below the one that it was given, and its energies count from that."]}}, "SiO₂": "It wasn't calculated, since this layer isn't shown to stay at any of these temperatures, by any of the methods."}, "precursor_on_a_layer_with_one_molecule_missing": {"SiO₂": "It wasn't calculated, since this layer isn't shown to stay at any of these temperatures, by any of the methods."}, "comparison": {"about": "These are calculated steps on ideal slabs, and no forecast of whether or where a film grows, even where the methods agree. A rule that we built on such steps called 22 of 50 published cases of selective deposition rightly (44%), where always saying “no selectivity” gets 25. What follows comes from the same states as the rates above. The precursor's uptake is how often an empty site gains it for at least a second. Where the bound molecule stays that long, every collision is assumed to count, less any that a calculated saddle before that state turns back. Otherwise it's the collisions times the chance of its likeliest reaction that leaves its central atom there. It has a range where a product can fall back or carry that atom off, or where the whole molecule, if it ignored its neighbours, would fill most sites but leaves within a second, as the further step that uses that state up takes a second or no time. Where r²SCAN+rVV10 has a by-product leave within that second, its calculated exit is the further step, and gives no range. By our own criterion the inhibitor stays where a lone molecule takes the layer's form within 100 s at 100 Pa, and then can't return to the gas within a second. A form that loses an H to a metal, or an acidic one to a bare metallic nitride's N or a metal's adsorbed O (whose hop to the metal is assumed), stays instead unless it's over 0.2 eV uphill in free energy, with that H adsorbed or gone as H₂ at 0.1 Pa, and always where we lack the H's energy. The layer is then taken to be complete, unless heat removes one of its molecules, or takes one over the top of a scission on a metal (other than a β hydrogen's), within a second, which may only thin it, and the precursor then has no rate. Nor has it where a form that wouldn't last crosses such a top, or loses one of two fragments other than H, sooner than it returns to the gas. Otherwise, where no form stays the surface is taken to be clean, though a few molecules may still break there, and where only another form does, whose layer wasn't calculated, the precursor has no rate. A layer is full by our own cut-off on what a further molecule gains, and a missing molecule's site is as it was before the inhibitor came. Further bonds, cross-links and reactions of a molecule's leftover ligands are left out, and only a few sorts of loss were searched. A form that has given off a by-product is assumed not to return, though on a hydroxylated oxide it might, by taking a neighbouring OH's proton.", "the_inhibitor's_fate": {"TiN(100)": {"note": "These leave out a possible way of decomposing, which wasn't searched.", "r²SCAN+rVV10": ["stays", "stays", "stays"], "rev-vdW-DF2": ["stays", "stays", "stays"], "optB88-vdW": ["stays", "stays", "stays"]}, "SiO₂": {"r²SCAN+rVV10": ["reacts too slowly to stay", "reacts too slowly to stay", "reacts too slowly to stay"], "rev-vdW-DF2": ["reacts too slowly to stay", "reacts too slowly to stay", "reacts too slowly to stay"], "optB88-vdW": ["reacts too slowly to stay", "reacts too slowly to stay", "reacts too slowly to stay"], "HSE06-D3(BJ)": ["reacts too slowly to stay", "reacts too slowly to stay", "reacts too slowly to stay"], "ωB97M-V": ["reacts too slowly to stay", "reacts too slowly to stay", "reacts too slowly to stay"]}}, "log10_of_the_precursor's_uptake_on_TiN(100)_over_that_on_SiO₂": {"without the inhibitor": {"r²SCAN+rVV10": [0.0, 0.0, -0.2], "rev-vdW-DF2": [0.0, -1.2, "-3.7 to -2.7"], "optB88-vdW": [0.0, 0.0, -1.2], "spread": [0.0, 1.2, 3.5]}}, "at_250_C": {"the inhibitor": "By r²SCAN+rVV10, on TiN(100) the inhibitor stays, and on SiO₂ it reacts too slowly to stay. On TiN(100) the layer's form lasts only if the H that it loses is carried off. On TiN(100) H₂O removes a better-held molecule of the layer in about 10^-5 s (C₄H₉S* + H₂O → BuSH + OH*, +0.4 eV), which may only thin it, as it's crowded. What that leaves can differ from the calculated gap. On TiN(100) the layer may decompose far sooner than calculated, by a scission that wasn't searched.", "without the inhibitor": "By r²SCAN+rVV10, on TiN(100) the precursor is taken up by reacting (ZrCp(NMe₂)₃ → Zr(C₅H₅)(NMe₂)₂* + NMe₂*), at about 10^4 s⁻¹. On TiN(100) part of that reaction's way has no calculated top, so the rate may be too high. On SiO₂ the precursor is taken up by reacting (O–H* + ZrCp(NMe₂)₃ → O–Zr(C₅H₅)(NMe₂)₂* + HNMe₂, with further changes of bonds), at about 10^4 s⁻¹. On SiO₂ DFT didn't search for a barrier on the way to that path's start, so the rate may be too high. Its calculated uptake is within tenfold on the two by r²SCAN+rVV10 and optB88-vdW, but at least tenfold faster on SiO₂ by rev-vdW-DF2. It's over 1 s⁻¹ on both by all 3 methods."}}, "run_times": {"about": "Measured hours of all the calculations that this pair draws on, most of which other records share. A card is a GPU.", "programs": ["dft", "dft", "PET-MAD-S 1.6.0", "dft-python", "simple-dftd3 1.7"], "r²SCAN+rVV10": {"core_hours": 2751.46}, "rev-vdW-DF2": {"core_hours": 172.96}, "optB88-vdW": {"core_hours": 208.23}, "HSE06-D3(BJ)": {"core_hours": 10.56, "card_hours": 0.09}, "ωB97M-V": {"core_hours": 55.58, "card_hours": 0.15}, "searches, and other runs": {"core_hours": 1143.84, "card_hours": 0.28}}}